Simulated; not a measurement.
{"formula": "Ba4Nb14O23", "space_group": "Cmmm", "property": "barrier to an atom's migration", "of": {"atom": "O", "mechanism": "vacancy", "path": "the easiest"}, "method": {"name": "r²SCAN in a supercell, on paths from nudged elastic bands in the learned potential PET-MAD", "program": "The DFT code, with UPET 0.3.1 and ASE 3.30 for the paths", "known_error": ""}, "notes": ["The barrier is the least energy, above the lowest form of one isolated vacancy, at which the hops that were found join into an endless path. The energy to make the vacancy, its binding to other defects, and zero-point motion are left out.", "The supercell has 123 atoms and repeats every 12.1 Å, with the crystal's lattice held. The vacancy is neutral, since the crystal is a metal.", "The potential's own figures come from structures that the learned potential PET-MAD relaxed and DFT didn't. The potential was trained on r²SCAN.", "Within one search, any second potential only recalculates the energies, with no atom moved, and its figures aren't given here.", "An element's sites are numbered in the order in which the structure lists them.", "The search follows a limited number of forms and hops, and can miss a lower path.", "Fixed settings of the search for hops, unless a run says otherwise: BFGS relaxes the defect's forms to 0.015 eV/Å or for 150 steps, whichever comes first. Each hop is first relaxed halfway along, in up to 5 of the roomiest ways past the atoms in between. Only hops that may bear on a barrier, and a few more, get a band, by one of those ways. Another way gets one only if its middle lies below that band's top, so a lower way can be missed. A band starts with 5 to 9 images between its ends, and has springs of 1 eV/Å² and the improved tangent. FIRE moves it to 0.3 eV/Å or for 25 steps, and then, with its top image climbing and looser limits for the others, to 0.04 eV/Å or for 80 steps. A band that passes a resting place is split there. A top image that hasn't settled is then moved on its own, by BFGS. A hop is given up if its ends relax to other places, if over 0.12 eV/Å is left on its top image, or if an atom jumps over 2.2 Å between images. In a larger cell BFGS relaxes each form and saddle to 0.01 eV/Å or for 110 steps, with a saddle kept from moving along its unstable mode, or along its band if none is found. It counts as lost there if its fastest atom's distance to one of its 4 nearest neighbours changes by over 0.3 Å. Any band still running 120 minutes into the search is stopped, and so is any relaxation at 180 minutes.", "Fixed settings of the denser bands in PET-MAD: up to 12 hops that still have no saddle, and may decide the easiest path or the barrier that was asked for, get such bands from two starts, and keep the lower. Those have 7 to 35 images between their ends, whatever number the run has set, and springs of 5 eV/Å². FIRE moves them whole for up to 250 steps, and only then do their top images climb, by BFGS. They are given up 220 minutes into the search, and in this potential the search's other two limits on time are 180 minutes longer than usual.", "Fixed settings of DFT's correction of a hop: it takes up to 10 quasi-Newton steps, which start from the potential's force constants and move no atom over 0.2 Å. They end once the next is predicted to change the energy by under 0.02 eV, or 0.06 after the last that is allowed, and that change is added. A saddle whose first forces reach 0.15 eV/Å (rms) is also tested by a step off it, if any step is left."], "caution": "Some of these results are doubtful; see the notes after them.", "values": {"barrier_eV": 1.01, "path_crosses_the_crystal": "along c", "hops_calculated_in_DFT": [{"between": "O6 and O1", "length_Å": 2.88, "direction": "in the bc plane", "saddle_above_the_lowest_form_eV": 1.01}, {"between": "O3 and O1", "length_Å": 2.89, "direction": "in the ac plane", "saddle_above_the_lowest_form_eV": 1.11}], "energy_above_the_lowest_form_eV": {"O8": 0.0, "O6": 0.02, "O3": 0.03, "O1": 0.69}, "neighbours_of_the_moving_atom": {"at_the_limiting_saddle": "1 Nb at 1.86 Å and 2 Ba at 2.59 Å", "nearest_other_atom_there": "O at 2.69 Å", "nearest_Nb_there_had_they_not_moved": "1.68 Å", "nearest_Nb_when_it_is_on_its_lattice_site": "2 at 2.08 Å"}, "by_the_learned_potential_alone": {"barrier_without_size_correction_eV": null, "energies_along_the_limiting_hop_without_size_correction_eV": [0.01, 0.18, 0.5, 0.68, 0.61, 0.39, 0.28], "limiting_hop_bows_by_Å": 0.2}}, "structure": {"cell": {"a": 12.471, "b": 20.834, "c": 4.154}, "sites": [["Ba", "8p", 0.1692, 0.3981, 0], ["Nb", "2a", 0, 0, 0], ["Nb", "2c", 0.5, 0, 0.5], ["Nb", "4h", 0.1632, 0, 0.5], ["Nb", "4i", 0, 0.2034, 0], ["Nb", "4j", 0, 0.099, 0.5], ["Nb", "4j", 0, 0.2975, 0.5], ["Nb", "8q", 0.1597, 0.201, 0.5], ["O", "2b", 0.5, 0, 0], ["O", "4g", 0.1706, 0, 0], ["O", "4h", 0.339, 0, 0.5], ["O", "4i", 0, 0.1002, 0], ["O", "4i", 0, 0.3039, 0], ["O", "4j", 0, 0.4045, 0.5], ["O", "8p", 0.1668, 0.1962, 0], ["O", "8q", 0.1665, 0.3013, 0.5], ["O", "8q", 0.1699, 0.0996, 0.5]], "relaxed_in": "r²SCAN", "starting_structure": "a measured one from the Crystallography Open Database"}, "ground_state": {"method": "r²SCAN", "program": "dft", "energy_above_hull_meV_per_atom": 0, "magnetic_order": "none"}, "notes_on_the_results": {"notes": ["As the potential relaxes it in this supercell, without DFT, the vacancy is lowest at O3. It is 0.01 eV higher at O6, 0.28 eV higher at O8, 0.28 eV higher at O1 and 0.66 eV higher at O4.", "The potential's figures are counted from its own lowest form, which it puts 0.28 eV below the one that is lowest in r²SCAN.", "The barrier isn't corrected for the strain between the defect and its periodic copies, which is often worth 0.1 eV. The potential's correction, from a cell of 246 atoms (12.5 Å), wasn't applied, since the potential misses r²SCAN's energy for a form or saddle here by over 0.2 eV. With the larger cell's energies, the potential's own barrier would go from 0.68 to 0.52 eV. No elastic band was run there, and its forms and saddles were only relaxed again, so one of them may have turned into another.", "On the potential's vacancy and saddle, r²SCAN found forces of 0.14 eV/Å (rms). Relaxing them in r²SCAN moved atoms by up to 0.10 Å. That took 3 steps for the vacancy and 4 steps for the saddle.", "Of 44 candidate hops, the potential has a finished band for 10. The search dropped 6 of the 44 beforehand, for lying over about 5 eV halfway or for sliding to another resting place. With no correction for the cell's size, it has the limiting hop's top at 0.68 eV. The lowest hops that this calculation left to the potential are one from O6 to O3, of 2.83 Å in the ab plane, with its top at 0.43 eV; one from O8 to O6, of 2.99 Å in the ab plane, at 1.63 eV; one from O3 to O2, of 2.95 Å in the ac plane, at 1.90 eV. Those with no finished band include one from O6 to O5, of 2.95 Å in the bc plane, whose roughly relaxed middle lies at 2.12 eV.", "Joining hops into one network in all three directions takes 2.70 eV, by a calculation that rests partly on structures which only the potential relaxed.", "The potential's own barrier has no value, since the vacancy's forms shift against each other by 0.28 eV between supercells of 123 and 246 atoms. Taken as they stand, its energies give 0.68 eV in this supercell."]}, "run_times": {"this_property": ["The learned potential PET-MAD, relaxations and nudged elastic bands for a vacancy's hops, then single points of the smaller cell in PET-OMat (122 atoms, at least 10 paths, minima and saddles relaxed again with 245 atoms): 16 min on 16 vCPUs (Intel Xeon).", "The learned potential PET-MAD, finite-difference Hessian to precondition DFT's steps, 6 runs (122 atoms): 3.8 to 4.8 min each on 4 vCPUs (AMD EPYC), summing to 25 min.", "r²SCAN single point, 28 runs (122 atoms, 36 k-points): 64 s to 3.8 min each on 16 vCPUs (AMD EPYC), summing to 69 min.", "Together these used 24 vCPU-hours."]}}